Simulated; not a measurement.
{"material": "amorphous SiO₂/largely crystalline HfO₂ with an oxide layer of 50% Tl and 50% Y", "family": "dipole layers between amorphous silica and largely crystalline hafnia", "design": {"dopant": "Y", "codopant": "Tl", "share": 50}, "added_cations_1e14_per_cm2": {"Tl": 3.63, "Y": 3.63}, "method": "Learned potentials made this structure. NEP89 quenched the two films, and PET-MAD relaxed them, and then, with every mass set to 25 u, melted the middle of the stack at 5000 K, held it at 3200 K for 4.5 ps, cooled it to 1400 K in 9 ps and then to 100 K, and relaxed it. r²SCAN at 500 eV (PAW, Γ point, dipole correction) then relaxed it for up to 12 steps, towards 0.12 eV/Å. Atoms tagged 0 stayed where the potentials put them, and those tagged 2 moved as one body. The undoped stacks' and crystalline oxides' values were calculated beforehand in the DFT code, with the same PAW files. A threshold shift is the vacuum step of a blank, which is the same stack with a layer of HfO₂, less this stack's.", "check_against_measurements": "This method missed its check: for six elements, differences between mean shifts were 0.32 V off, where 0.25 was allowed and predicting no change gives 0.44. That supports a large change's direction, and not its size. The other quantities are unchecked. No measured shift was compared for Tl. Measured with Y alone, in other stacks: −0.14 V for 0.1 nm of its oxide, and −0.22 V for 0.7 nm (Zheng et al., IEEE Transactions on Electron Devices, 2022).", "limits": "There is no silicon channel, gate metal or fixed charge, and the layer was put at the interface by hand. The potentials have no explicit long-range electrostatics. PET-MAD's energies favour large dipoles more than r²SCAN's do, so it probably exaggerates differences between layers. The slab's free faces can set its gap. The melt's height is fixed by an assumed volume for each oxide, which the added thickness mostly repeats.", "note": "This is one small glass. Its step scatters from glass to glass by 0.6 to 1.2 V, depending on the layer, so only the mean of many is a prediction. A state's shares are as the DFT code divides it among the atoms, and another division would give other shares.", "zero_of_the_shifts": "The blank only adds HfO₂ to HfO₂, which should shift nothing, yet its vacuum step lies 0.26 ± 0.05 V from that of the stack with no layer, for an unknown cause. So the zero of these shifts is unsure by about that much, and those from the blank were mostly more negative than the measured ones.", "threshold_shift_of_all_cells_V": {"mean": -0.823, "standard_error": 0.08, "cells": 124, "mean_from_the_stack_with_no_layer": -0.56}, "r2SCAN": {"vacuum_step_hafnia_less_silica_eV": -1.317, "slab_gap_eV": 3.396, "highest_filled_state_shares": {"O": 0.54, "Si": 0.01, "Hf": 0.03, "Tl": 0.4, "Y": 0.02}, "lowest_empty_state_shares": {"O": 0.36, "Si": 0.0, "Hf": 0.08, "Tl": 0.48, "Y": 0.08}, "threshold_shift_V": -0.682, "largest_force_left_eV_per_angstrom": 0.086, "dopants": {"Tl": {"effective_coordination_number": 3.83, "oxygen_bond_angstrom": 2.605, "share_of_its_oxygens_on_Si": 0.33, "share_of_its_oxygens_on_Hf": 0.67}, "Y": {"effective_coordination_number": 4.67, "oxygen_bond_angstrom": 2.236, "share_of_its_oxygens_on_Si": 0.44, "share_of_its_oxygens_on_Hf": 0.56}}, "Si_O_Si_bridges": 45, "oxygens_on_one_Si": 6, "O_O_bonds": 0}, "HSE06_on_that_structure": {"vacuum_step_hafnia_less_silica_eV": -1.408, "slab_gap_eV": 3.98}, "structure_from_the_learned_potentials": {"cell_angstrom": [10.5, 10.5, 29.0], "elements": "O O O O Si O O Si O O O Si O O Si O O Si O O O O O O O O O O Si O Si O Si O O Si O Si O O O O Si O Si O O Si O O Si Si Si O O Si O O O O O Si Si O Si Si O Si Si Si O O O O O O O O O O O Hf Hf O Hf Hf O O O O O O O O O O O O O Hf O Hf O Hf O O O Hf O O O O Hf O O O O O Hf O Hf O Hf Hf Hf Hf Hf Hf Hf Hf O O O Hf Hf O O Hf O O O Hf O Hf O O Tl O Y Tl O O O Tl Y Y O O Tl Y", "tags": "1011110101001111001100110100100110001000100101010101011100000001010010011121111122212121112221212222221212111222111122121121111121221222222211121111111111111111", "positions_angstrom": [[1.33, 1.761, 9.996], [8.316, 8.392, 5.372], [5.888, 1.542, 12.742], [2.268, 1.3, 12.67], [1.701, 2.34, 11.481], [7.98, 7.471, 12.027], [6.318, 6.711, 5.194], [4.229, 3.495, 10.262], [1.421, 1.264, 5.448], [6.451, 1.086, 10.184], [6.534, 1.057, 5.873], [5.37, 5.598, 5.885], [4.444, 9.873, 10.326], [4.145, 4.864, 9.399], [1.472, 10.479, 13.368], [9.152, 4.859, 12.466], [9.181, 1.003, 5.514], [1.27, 0.757, 8.745], [0.418, 0.031, 14.575], [0.293, 2.871, 12.061], [0.269, 9.429, 5.648], [5.67, 9.144, 5.68], [7.759, 6.346, 16.188], [3.664, 7.479, 9.122], [2.613, 5.385, 7.489], [8.228, 8.83, 9.868], [7.86, 4.992, 8.05], [8.038, 2.604, 7.23], [6.371, 7.539, 12.553], [3.978, 0.631, 5.648], [2.709, 4.539, 6.104], [8.927, 6.263, 9.819], [4.037, 8.272, 10.496], [3.137, 3.019, 6.402], [5.168, 0.045, 7.946], [8.206, 8.943, 8.273], [1.196, 9.768, 9.451], [0.126, 0.5, 6.031], [1.202, 4.577, 5.512], [2.591, 0.856, 7.818], [2.912, 3.408, 11.253], [9.595, 8.329, 7.694], [6.825, 8.054, 5.955], [5.198, 7.496, 11.342], [2.78, 1.459, 6.317], [4.2, 2.038, 9.479], [8.992, 4.563, 5.71], [8.901, 7.582, 10.692], [10.44, 6.802, 5.72], [5.673, 3.504, 11.013], [10.389, 5.257, 6.193], [1.125, 8.977, 10.865], [3.793, 6.082, 8.329], [0.672, 9.972, 12.05], [9.546, 3.781, 9.95], [6.555, 2.177, 11.441], [3.939, 5.173, 5.217], [8.042, 10.459, 7.707], [7.034, 8.044, 7.584], [0.086, 0.824, 7.644], [4.993, 6.322, 7.286], [9.786, 8.22, 6.079], [7.77, 4.099, 6.7], [10.474, 7.852, 10.96], [9.235, 4.966, 8.919], [5.068, 0.644, 9.447], [6.305, 4.276, 6.042], [5.329, 0.082, 6.323], [9.376, 3.574, 11.577], [7.97, 1.132, 6.595], [10.423, 5.112, 7.827], [2.588, 8.355, 11.249], [1.934, 9.045, 18.214], [10.044, 3.842, 20.126], [5.738, 7.192, 23.752], [10.23, 5.865, 17.862], [4.645, 2.302, 17.912], [5.123, 0.454, 15.408], [2.153, 5.428, 18.532], [6.927, 3.495, 19.453], [8.5, 1.941, 21.99], [1.78, 8.938, 23.378], [4.366, 0.189, 22.279], [10.337, 4.615, 15.254], [9.614, 3.691, 22.279], [6.061, 9.56, 16.49], [5.778, 5.435, 21.796], [9.602, 1.634, 17.98], [8.012, 9.953, 16.14], [7.475, 6.27, 19.216], [8.179, 7.187, 23.804], [2.928, 0.188, 23.803], [3.251, 5.439, 21.991], [6.624, 0.882, 17.723], [0.487, 7.19, 23.75], [10.117, 0.12, 20.078], [5.738, 3.688, 23.754], [0.53, 8.937, 21.793], [2.928, 3.688, 23.806], [1.779, 5.438, 23.378], [8.179, 0.188, 23.803], [7.032, 8.937, 23.38], [9.805, 7.222, 20.106], [1.78, 1.936, 23.379], [5.269, 8.031, 15.62], [0.528, 5.439, 21.792], [4.64, 0.198, 20.158], [5.824, 9.107, 19.721], [2.598, 4.124, 16.328], [3.251, 1.94, 21.99], [8.502, 8.938, 21.989], [8.499, 5.439, 21.988], [3.257, 7.417, 18.461], [9.813, 8.835, 17.951], [7.288, 0.158, 19.915], [2.577, 7.115, 16.533], [8.179, 3.69, 23.806], [5.778, 1.93, 21.796], [5.922, 5.188, 19.665], [0.528, 1.93, 21.794], [3.37, 3.804, 18.179], [1.897, 2.533, 18.817], [7.031, 1.937, 23.38], [0.563, 5.634, 19.728], [8.448, 0.004, 18.142], [1.151, 5.588, 16.381], [0.198, 2.058, 19.574], [8.547, 7.093, 17.863], [4.365, 3.69, 22.283], [5.918, 1.8, 19.511], [2.928, 7.188, 23.804], [5.779, 8.936, 21.796], [4.376, 3.754, 20.128], [9.616, 0.189, 22.277], [7.031, 5.438, 23.381], [3.251, 8.938, 21.989], [0.488, 3.69, 23.748], [4.366, 7.19, 22.28], [5.738, 0.19, 23.752], [0.487, 0.189, 23.75], [4.628, 8.979, 18.057], [0.537, 8.822, 19.637], [1.878, 7.303, 20.017], [9.616, 7.189, 22.277], [8.118, 2.528, 11.704], [6.357, 6.307, 13.603], [8.424, 0.057, 13.668], [7.179, 8.677, 18.214], [9.043, 5.994, 14.272], [6.268, 2.524, 15.961], [0.179, 7.18, 15.282], [4.741, 7.234, 20.068], [2.649, 9.567, 14.005], [3.1, 0.682, 17.098], [5.643, 6.076, 15.691], [1.266, 8.861, 15.942], [6.194, 9.008, 13.171], [4.81, 5.459, 17.909], [0.451, 2.36, 15.769], [4.649, 10.435, 13.396]]}, "structure_after_r2SCAN": {"cell_angstrom": [10.5, 10.5, 29.0], "elements": "O O O O Si O O Si O O O Si O O Si O O Si O O O O O O O O O O Si O Si O Si O O Si O Si O O O O Si O Si O O Si O O Si Si Si O O Si O O O O O Si Si O Si Si O Si Si Si O O O O O O O O O O O Hf Hf O Hf Hf O O O O O O O O O O O O O Hf O Hf O Hf O O O Hf O O O O Hf O O O O O Hf O Hf O Hf Hf Hf Hf Hf Hf Hf Hf O O O Hf Hf O O Hf O O O Hf O Hf O O Tl O Y Tl O O O Tl Y Y O O Tl Y", "tags": "1011110101001111001100110100100110001000100101010101011100000001010010011121111122212121112221212222221212111222111122121121111121221222222211121111111111111111", "positions_angstrom": [[1.266, 1.844, 9.929], [8.316, 8.392, 5.372], [5.889, 1.568, 12.745], [2.268, 1.474, 12.508], [1.657, 2.507, 11.366], [7.915, 7.485, 11.958], [6.318, 6.711, 5.194], [4.241, 3.538, 10.229], [1.421, 1.264, 5.448], [6.432, 1.116, 10.176], [6.534, 1.057, 5.873], [5.37, 5.598, 5.885], [4.36, 9.907, 10.246], [4.226, 4.899, 9.368], [1.374, 10.794, 13.271], [9.037, 4.953, 12.539], [9.181, 1.003, 5.514], [1.27, 0.757, 8.745], [0.255, 0.608, 14.367], [0.285, 3.046, 12.034], [0.269, 9.429, 5.648], [5.67, 9.144, 5.68], [7.47, 7.264, 16.048], [3.538, 7.499, 9.057], [2.613, 5.385, 7.489], [8.244, 8.866, 9.864], [7.86, 4.992, 8.05], [8.038, 2.604, 7.23], [6.268, 7.715, 12.327], [3.978, 0.631, 5.648], [2.709, 4.539, 6.104], [8.977, 6.31, 9.777], [3.967, 8.314, 10.404], [3.137, 3.019, 6.402], [5.168, 0.045, 7.946], [8.206, 8.943, 8.273], [1.204, 9.786, 9.465], [0.126, 0.5, 6.031], [1.202, 4.577, 5.512], [2.591, 0.856, 7.818], [2.864, 3.564, 11.123], [9.595, 8.329, 7.694], [6.825, 8.054, 5.955], [5.157, 7.451, 11.118], [2.78, 1.459, 6.317], [4.192, 2.074, 9.463], [8.992, 4.563, 5.71], [8.912, 7.61, 10.668], [10.44, 6.802, 5.72], [5.657, 3.525, 11.021], [10.389, 5.257, 6.193], [1.115, 9.03, 10.899], [3.793, 6.082, 8.329], [0.647, 10.094, 12.008], [9.482, 3.826, 9.995], [6.538, 2.198, 11.443], [3.939, 5.173, 5.217], [8.042, 10.459, 7.707], [7.034, 8.044, 7.584], [0.086, 0.824, 7.644], [4.993, 6.322, 7.286], [9.786, 8.22, 6.079], [7.77, 4.099, 6.7], [10.459, 7.907, 11.026], [9.235, 4.966, 8.919], [5.05, 0.672, 9.436], [6.305, 4.276, 6.042], [5.329, 0.082, 6.323], [9.31, 3.685, 11.631], [7.97, 1.132, 6.595], [10.423, 5.112, 7.827], [2.576, 8.395, 11.27], [1.709, 9.961, 18.064], [9.747, 4.795, 19.926], [5.421, 8.164, 23.555], [9.956, 6.862, 17.691], [4.372, 3.222, 17.679], [4.827, 1.24, 15.261], [1.835, 6.281, 18.377], [6.615, 4.44, 19.295], [8.183, 2.912, 21.792], [1.463, 9.909, 23.181], [4.05, 1.16, 22.082], [9.956, 5.275, 15.377], [9.297, 4.662, 22.082], [5.851, 10.487, 16.398], [5.461, 6.407, 21.599], [9.312, 2.606, 17.775], [7.786, 10.849, 16.011], [7.18, 7.167, 19.006], [7.862, 8.158, 23.607], [2.611, 1.16, 23.606], [2.934, 6.41, 21.793], [6.349, 1.781, 17.542], [0.17, 8.162, 23.553], [9.79, 1.065, 19.853], [5.421, 4.66, 23.556], [0.213, 9.908, 21.596], [2.611, 4.66, 23.609], [1.462, 6.41, 23.181], [7.862, 1.159, 23.605], [6.715, 9.909, 23.182], [9.494, 8.204, 19.906], [1.463, 2.908, 23.181], [5.173, 9.062, 15.192], [0.211, 6.41, 21.595], [4.32, 1.143, 19.937], [5.524, 10.068, 19.548], [2.338, 4.981, 16.134], [2.934, 2.911, 21.792], [8.185, 9.909, 21.792], [8.182, 6.411, 21.791], [2.971, 8.29, 18.306], [9.598, 9.773, 17.726], [6.983, 1.14, 19.759], [2.284, 7.952, 16.405], [7.862, 4.661, 23.609], [5.461, 2.902, 21.599], [5.617, 6.129, 19.487], [0.211, 2.901, 21.597], [3.078, 4.682, 17.989], [1.602, 3.417, 18.612], [6.714, 2.908, 23.183], [0.245, 6.581, 19.542], [8.204, 0.962, 18.008], [0.863, 6.378, 16.236], [-0.103, 3.016, 19.372], [8.271, 8.035, 17.701], [4.048, 4.661, 22.085], [5.612, 2.748, 19.299], [2.611, 8.159, 23.606], [5.462, 9.908, 21.599], [4.061, 4.7, 19.924], [9.3, 1.161, 22.08], [6.714, 6.41, 23.183], [2.934, 9.91, 21.792], [0.171, 4.662, 23.551], [4.049, 8.162, 22.082], [5.421, 1.161, 23.555], [0.17, 1.16, 23.553], [4.404, 9.791, 17.828], [0.277, 9.77, 19.453], [1.573, 8.211, 19.842], [9.299, 8.161, 22.08], [8.102, 2.571, 11.736], [6.172, 6.685, 13.579], [8.29, 0.105, 13.438], [6.963, 9.622, 18.128], [8.743, 6.466, 14.155], [5.899, 3.335, 15.579], [-0.106, 7.826, 15.036], [4.441, 8.186, 19.907], [2.45, 9.902, 14.067], [2.809, 1.563, 16.792], [5.367, 7.032, 15.594], [0.846, 9.578, 15.888], [6.066, 9.247, 12.664], [4.495, 6.432, 17.735], [0.163, 3.044, 15.439], [4.534, 10.528, 13.469]]}, "run_times": ["melt and quench of 2 cells with the learned potential PET-MAD, 64 runs (160 atoms): 2,143 to 5,660 s each on 4 vCPUs (AMD EPYC, Intel Xeon).", "r²SCAN relaxation, 124 runs (160 atoms): 97 to 1,588 s each on 16 vCPUs (AMD EPYC, Intel Xeon).", "HSE06 single point, 4 runs (160 atoms): 531 to 1,010 s each on 16 vCPUs (AMD EPYC, Intel Xeon)."]}